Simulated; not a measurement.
{"formula": "Sr2FeRuO6", "space_group": "C2/m", "property": "refractive index and optical absorption", "method": {"name": "r²SCAN+U by independent particles, moved to HSE06's gap, without excitons, local fields, phonons or spin–orbit coupling", "program": "dft", "known_error": "We have no test on magnets, and in our tests on 54 other crystals with direct gaps over 1.2 eV, it missed the refractive index measured below the gap by 3% on average."}, "notes": ["The onsets share the error of HSE06's gap. In our tests on 44 magnetic insulators of 3d metals, HSE06 missed the measured gap, mostly an edge of absorption, by 0.7 eV on average, and was usually too wide.", "The remaining notes are on the crystal's structure and ground state.", "r²SCAN+U can choose the wrong magnetic order, or give one to a crystal that really has none."], "caution": "Some of these results are doubtful; see the notes after them.", "structure": {"cell": {"a": 9.604, "b": 5.537, "c": 5.577, "beta": 125.46}, "sites": [["Sr", "4i", 0.2498, 0, 0.7485], ["Fe", "2a", 0, 0, 0], ["Ru", "2d", 0, 0.5, 0.5], ["O", "4i", 0.2532, 0, 0.2094], ["O", "8j", 0.0226, 0.2526, 0.2765]], "relaxed_in": "r²SCAN+U (U = 2.5 eV on Fe)", "starting_structure": "a calculated one from the Alexandria database"}, "values": {"refractive_index_at_long_wavelengths": 2.47, "electronic_permittivity": 6.12, "refractive_index_at_589_nm": 2.73, "refractive_index_at_589_nm_by_polarisation": {"at 27° from a": 2.69, "at 43° from c": 2.69, "at 33° from b": 2.8}, "birefringence_at_long_wavelengths": 0.039, "birefringence_at_589_nm": 0.11, "abbe_number": null, "onset_of_direct_absorption_at_1_per_μm_eV": 2.49, "onset_above_band_gap_eV": 0.12, "onset_of_direct_absorption_at_10_per_μm_eV": 2.92, "direct_absorption_at_589_nm_per_μm": 0, "efficiency_of_an_ideal_solar_cell_0.5_μm_thick_by_direct_absorption_percent": 11.2}, "ground_state": {"method": "r²SCAN+U", "program": "dft", "energy_above_hull_meV_per_atom": 0, "magnetic_order": "antiferromagnetic"}, "notes_on_the_results": {"notes": ["Every transition is moved up by 1.22 eV, which makes the least direct gap 2.41 eV, as in HSE06. The band gap in HSE06 is 2.37 eV, and without phonons nothing is absorbed between the two.", "The transition across r²SCAN+U's least direct gap is weak: its Kane energy 2|p|²/m is 0.02 eV, as a mean over polarisations. The first transition at that point whose mean Kane energy is 1 eV or more lies 2.45 eV higher.", "Some polarisation reaches 1 per μm at 2.43 eV, and at 2.78 eV all of them do, a spread of 0.35 eV. The first polarisation lies at 39° from b and the last at 9° from c, 87° apart.", "Up to 9 eV, the mean ε₂, smoothed, has peaks of 8.2 at 3.0 eV, 8.1 at 4.9 eV, 3.5 at 6.2 eV and 3.6 at 7.9 eV.", "The mean index rises by 0.3235 from 656 to 486 nm, for an Abbe number of 5.3, which doesn't count, since the crystal absorbs at or near those wavelengths.", "Sunlight (AM1.5G) offers 7.9 mA/cm² above the band gap of 2.37 eV, of which a film 500 nm thick on a mirror, with no reflection at its front, absorbs 5.9. With only the radiative loss of a perfect absorber with that gap, a film's efficiency would be 11.2%. That is as uncertain as the absorption near the edge.", "The shift exceeds the gap that it corrects, so the strength of the absorption near the edge is uncertain. Where that absorption is strong, the index is uncertain too, even at long wavelengths. In a magnet one shift for all transitions is crude, and those within an ion's own shell, which colour many such crystals, are missing. Its magnetic order, with its orbitals, has less symmetry than the given structure, and so adds to any difference between polarisations. Domains, or warmth, would average that part out.", "HSE06 can hold up moments and open a false gap in a compound of a 4d or 5d metal that is really a metal, as many ruthenates and molybdates are.", "The remaining notes are on the crystal's structure and ground state.", "In its magnetic order, a distortion strains the crystal by up to 0.2% and shifts atoms by up to 0.06 Å, which is averaged out in the structure that is given.", "The crystal has moments on Ru, which has no U, and in our tests on such compounds the gap in r²SCAN+U was typically a third of HSE06's.", "The ground state leaves out spin–orbit coupling, which is strong on Ru, and can change or remove the moments, and with them the order and any gap."]}, "run_times": {"this_property": ["HSE06 single point (20 atoms, 32 k-points, spin-polarised): 62 s on 16 vCPUs (AMD EPYC).", "r²SCAN+U single point with independent-particle optics, 2 runs (20 atoms, 192 k-points, spin-polarised): 2.7 min (1 k-point for the optics, 66 empty bands) and 34 min (95 empty bands) on 16 vCPUs (AMD EPYC).", "Together these used 10 vCPU-hours."]}}